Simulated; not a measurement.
{"formula": "Y2GaS", "space_group": "R-3m", "property": "relaxed structure and formation energy", "method": {"name": "r²SCAN", "program": "dft", "known_error": "On compounds other than oxides and halides in our tests, it missed measured formation enthalpies by 0.06 eV per atom and volumes by 1.6% on average. Its competing phases and elements may have used any of our builds. Put on one zero, their energies agreed within 0.13 meV per atom in nine of ten, but about one magnetic run in fifty ended in another state."}, "notes": ["A learned potential took the relaxation's first steps, and DFT finished it. No distortion of lower symmetry was looked for, except any that an order of spins or orbitals brings, so the crystal may be unstable against one.", "The hull is built from a list of measured and predicted phases of these elements, in the same method. Most of those were relaxed by a learned potential and then loosely by DFT, which in a few left the potential's cell as it was.", "In our tests the cohesive energies of 22 transition metals missed by 0.4 eV per atom on average, and a compound carries its elements' errors in proportion.", "The states at the Fermi level are averaged over about 0.1 eV.", "The formation energy is relative to hcp Y (ferromagnetic in r²SCAN, unlike the real metal; the moments lower that metal by about 40 meV per Y atom), α-Ga and orthorhombic S₈."], "structure": {"cell": {"a": 3.875, "c": 21.501}, "sites": [["Y", "6c", 0, 0, 0.2449], ["Ga", "3a", 0, 0, 0], ["S", "3b", 0, 0, 0.5]], "relaxed_in": "r²SCAN", "before_relaxation": {"source": "a calculated one from the Alexandria database", "space_group": "R-3m", "cell": {"a": 3.869, "c": 21.688}, "sites": [["Y", "6c", 0, 0, 0.244], ["Ga", "3a", 0, 0, 0], ["S", "3b", 0, 0, 0.5]]}}, "values": {"formation_energy_eV_per_atom": -1.475, "energy_above_hull_meV_per_atom": 67, "cohesive_energy_eV_per_atom": 4.98, "band_gap_eV": 0.0, "states_at_fermi_level_per_eV_per_atom": 0.33, "unenhanced_sommerfeld_coefficient_mJ_per_K2_per_mol_of_atoms": 0.79, "density_g_per_cm3": 4.98, "volume_Å3_per_atom": 23.29, "magnetic_order": "none", "dimensions_of_bonding": 3, "is_polar": false, "nearest_neighbours_Å": {"Y–S": 2.8, "Y–Ga": 2.94}, "neighbours": {"Y": "3 S at 2.80 Å and 3 Ga at 2.94 Å", "Ga": "6 Y at 2.94 Å [octahedron, angles 83 to 97°]", "S": "6 Y at 2.80 Å [SY₆ octahedron]"}, "shortest_distances_of_other_pairs_Å": {"Y–Y": 3.87, "Ga–Ga": 3.87}, "lowest_mixture_of_other_formulas": [{"formula": "Y4GaS3", "space_group": "I4/mmm", "share_of_atoms": 0.667, "formation_energy_eV_per_atom": -1.93, "structure_is_from": "Alexandria"}, {"formula": "YGa", "space_group": "Cmcm", "share_of_atoms": 0.333, "formation_energy_eV_per_atom": -0.764, "structure_is_from": "the Materials Project"}], "energy_above_that_mixture_meV_per_atom": 67}, "notes_on_the_results": {"notes": ["Through its 3 S, Y shares edges with 3 Y, and corners with 9 Y (Y–S–Y 88 to 180°). That count leaves out Ga.", "Another structure of this formula, one from Alexandria in space group Cmcm, lies 62 meV per atom below the crystal. That structure has a formation energy of −1.537 eV per atom and 22.5 Å³ per atom, and is listed with 8 atoms in its primitive cell. On its own mesh of k-points, that structure's gap is zero in r²SCAN.", "No lower state came from starting with parallel or opposed spins."]}, "run_times": {"relaxation_and_ground_state": ["The learned potential PET-MAD, first guess at the structure, which DFT may not use (4 atoms): 13 s on 4 vCPUs (Intel Xeon).", "r²SCAN single point, 9 runs: from 8 s (4 atoms, 432 k-points, light settings) to 22 s (8 atoms, 196 k-points, spin-polarised, light settings) on 4 vCPUs (Intel Xeon), summing to 1.9 min.", "r²SCAN relaxation (4 atoms, 400 k-points, 5 steps): 12 s on 4 vCPUs (Intel Xeon).", "r²SCAN relaxation (4 atoms, 2,704 k-points, 4 steps): 9 s on 16 vCPUs (Intel Xeon).", "r²SCAN single point with band energies (4 atoms, 500 k-points, bands at 266 k-points): 9 s on 4 vCPUs (Intel Xeon).", "Together these used 12 vCPU-minutes."]}}